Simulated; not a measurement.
{"material": "RhPb₂ on 4H-SiC(0001)", "family": "contacts to silicon carbide", "design": {"semiconductor": "4H-SiC", "face": "(0001)", "contact": "RhPb2"}, "name": "RhPb₂ on 4H-SiC(0001)", "semiconductor": "4H-SiC", "semiconductor_face": "(0001)", "contact": "RhPb2", "contact_structure": "relaxed from COD 1524519", "contact_space_group": "I4/mcm", "spin": "none, so any magnetic order is left out", "terminating_element": null, "segregated_element": null, "method": "Periodic cells of alternating semiconductor and contact, each with two interfaces and its own orientation of the contact, which takes the strain. The learned potential PET-MAD chose each cell's endings and arrangement. Our DFT code then relaxed all but the semiconductor's middle in r²SCAN (PAW, 480 eV). A barrier joins r²SCAN's Fermi level to the bulk's HSE06 band edges through the electrostatic potential in that middle, with spin–orbit coupling in the valence edge. It is the named face's, and the interface energy is the mean of that face's and the opposite one's. The interface energy is against the bulk semiconductor and the strained contact, whose strain energy is the learned potential's, at the chemical potentials given, which are in the middle of any range that is left free, and against the pure element for any added atoms. That with no reservoir has each cell at the potentials that favour it least, of those that the two crystals allow. A relaxation has settled once its forces are under 0.12 eV/Å and the next step promises under 0.03 eV, or once they are under 0.35 eV/Å and two steps have gained under 0.03 eV.", "check_against_measurements": {"summary": "This method failed its comparison with measurements on such contacts. Against 8 published barriers of cleanly laid or reacted contacts on bare 6H-SiC, it was 0.39 eV off (root mean square), and 0.18 eV too high on average. Seven more, on oxygen-covered 3C-SiC, were 0.71 eV too low. Over all 15, the difference between two contacts was 0.51 eV off, which is worse than the 0.41 eV of predicting none, and had the right sign in only 12 of 23 pairs that differ by 0.2 eV or more. Most compounds, and interface energies, are unchecked. The calculated gaps are 0.11 to 0.14 eV under the measured ones in Hara's thesis (Kyoto University). So these values are this method's, and aren't known to be a real contact's.", "properties": {}}, "notes": ["on this polar face the barrier is rough, as the potential's slope in the semiconductor's middle is followed in a straight line to the face", "every interface is clean and at 0 K; the search lets the outer 3 to 4 Å of each crystal mix, which for a reactive metal can take up most or all of the contact, as that may be only 11 Å thick", "the search is short and can miss the lowest arrangement, and the barriers have no image lowering or band bending", "the k-mesh is shifted to leave out the zone's centre, so states at a band's very edge aren't sampled; a negative barrier means that the Fermi level lies in the band, and its size is rough", "VASP supplied the band edges' small steps from the k-mesh to the true extrema, and the spin–orbit shift", "the search could add or remove outer atoms, so the element that meets the contact needn't be the one that usually ends this face"], "electron_barrier_eV": 1.27, "hole_barrier_eV": 1.86, "hse06_band_gap_eV": 3.14, "interface_energy_J_per_m2": 1.14, "interface_energy_with_no_reservoir_J_per_m2": 1.61, "values_are": "means over the cells", "cells_without_a_result": 0, "barrier_standard_error_eV": 0.14, "barrier_standard_error_is": "from these cells' scatter", "chemical_potentials_against_the_elements_eV": {"Si": -0.36, "C": -0.36, "Rh": -0.17, "Pb": -0.08}, "cells": [{"contact_face": "(211)", "contact_strains_percent": [6.3, -7.0], "area_angstrom2": 49.2, "formula": "C54Pb19Rh13Si61", "electron_barrier_eV": 1.08, "hole_barrier_eV": 2.06, "interface_energy_J_per_m2": 0.84, "rough_electron_barrier_at_the_opposite_face_eV": 1.32, "k_mesh": [6, 4, 1], "largest_force_eV_per_angstrom": 0.062, "relaxation_settled": true, "thickest_mixed_layer_angstrom": 1.2, "contact_atoms": 32, "contact_atoms_over_3.6_angstrom_from_the_semiconductors": 16, "structure_from_the_learned_potential": {"lattice_angstrom": [[0.0, 5.327, 0.0], [-9.227, 0.0, 0.0], [-2.791, 0.461, 39.733]], "species": ["Pb", "Rh", "Pb", "Pb", "Pb", "Pb", "Rh", "Rh", "Rh", "Rh", "Si", "Si", "Si", "Si", "Si", "Si", "C", "C", "C", "C", "C", "C", "Si", "Si", "Si", "Si", "Si", "Si", "C", "C", "C", "C", "C", "C", "Si", "Si", "Si", "Si", "Si", "Si", "C", "C", "C", "C", "C", "C", "Si", "Si", "Si", "Si", "Si", "Si", "C", "C", "C", "C", "C", "C", "Si", "Si", "Si", "Si", "Si", "Si", "C", "C", "C", "C", "C", "C", "Si", "Si", "Si", "Si", "Si", "Si", "C", "C", "C", "C", "C", "C", "Si", "Si", "Si", "Si", "Si", "Si", "C", "C", "C", "C", "C", "C", "Si", "Si", "Si", "Si", "Si", "Si", "C", "C", "C", "C", "C", "C", "Si", "Si", "Si", "Si", "Si", "Si", "C", "C", "C", "C", "C", "C", "Si", "Si", "Si", "Si", "Si", "Si", "Rh", "Rh", "Rh", "Pb", "Si", "Pb", "Pb", "Rh", "Pb", "Pb", "Pb", "Pb", "Rh", "Rh", "Pb", "Pb", "Pb", "Pb", "Rh", "Rh", "Pb", "Pb", "Pb"], "cartesian_positions_angstrom": [[-2.204, 3.742, -17.866], [-7.074, 0.583, -17.925], [-5.091, 4.223, -16.04], [-2.708, 1.243, -15.618], [-7.396, 1.234, -15.21], [-0.332, 3.947, -15.144], [-6.246, 3.319, -13.681], [-3.072, 3.451, -13.662], [-4.777, 0.632, -13.648], [-0.797, 1.268, -13.548], [-2.806, 0.093, -12.425], [-8.059, 2.779, -12.319], [-4.644, 2.497, -12.305], [-6.486, 5.18, -12.264], [-1.372, 2.972, -12.176], [-8.953, 5.168, -12.121], [-3.024, 0.022, -10.477], [-4.623, 2.637, -10.436], [-7.739, 2.644, -10.418], [-6.169, 5.282, -10.397], [-1.535, 2.701, -10.341], [-9.21, 5.336, -10.279], [-4.59, 4.438, -9.851], [-6.18, 1.751, -9.816], [-3.07, 1.776, -9.795], [-1.531, 4.47, -9.727], [-9.24, 1.78, -9.717], [-7.691, 4.412, -9.711], [-4.602, 4.436, -7.932], [-3.079, 1.773, -7.899], [-6.16, 1.769, -7.913], [-9.232, 1.782, -7.843], [-1.544, 4.448, -7.849], [-7.683, 4.426, -7.842], [-4.616, 0.881, -7.272], [-6.136, 3.543, -7.257], [-3.08, 3.549, -7.252], [-7.688, 0.886, -7.236], [-1.546, 0.893, -7.227], [-9.23, 3.554, -7.217], [-9.229, 3.555, -5.335], [-1.542, 0.891, -5.341], [-6.143, 3.548, -5.359], [-7.687, 0.888, -5.346], [-3.08, 3.549, -5.356], [-4.616, 0.884, -5.37], [-7.684, 4.438, -4.724], [-9.227, 1.776, -4.72], [-4.612, 4.44, -4.727], [-6.148, 1.774, -4.726], [-1.542, 4.44, -4.721], [-3.082, 1.775, -4.725], [-7.69, 4.44, -2.836], [-9.227, 1.776, -2.836], [-4.614, 4.44, -2.836], [-6.152, 1.776, -2.836], [-1.538, 4.44, -2.836], [-3.076, 1.776, -2.836], [-6.152, 5.327, -2.205], [-7.69, 2.664, -2.205], [-3.076, 5.327, -2.205], [-4.614, 2.664, -2.205], [0.0, 0.0, -2.205], [-1.538, 2.664, -2.205], [-6.152, 5.327, -0.312], [-7.69, 2.664, -0.312], [-3.076, 5.327, -0.312], [-4.614, 2.664, -0.312], [0.0, 0.0, -0.312], [-1.538, 2.664, -0.312], [-7.69, 4.44, 0.312], [-9.227, 1.776, 0.312], [-4.614, 4.44, 0.312], [-6.152, 1.776, 0.312], [-1.538, 4.44, 0.312], [-3.076, 1.776, 0.312], [-7.69, 4.44, 2.199], [-9.227, 1.776, 2.199], [-4.614, 4.44, 2.199], [-6.152, 1.776, 2.199], [-1.538, 4.44, 2.199], [-3.076, 1.776, 2.199], [-9.227, 3.552, 2.83], [-1.538, 0.888, 2.83], [-6.152, 3.552, 2.83], [-7.69, 0.888, 2.83], [-3.076, 3.552, 2.83], [-4.614, 0.888, 2.83], [-9.223, 3.552, 4.729], [-1.537, 0.892, 4.726], [-6.152, 3.551, 4.733], [-7.687, 0.886, 4.731], [-3.076, 3.555, 4.728], [-4.616, 0.886, 4.729], [-7.687, 4.44, 5.357], [-9.223, 1.775, 5.346], [-4.616, 4.438, 5.351], [-6.151, 1.775, 5.354], [-1.533, 4.444, 5.336], [-3.081, 1.778, 5.338], [-1.531, 4.447, 7.229], [-3.086, 1.779, 7.23], [-9.224, 1.775, 7.243], [-6.15, 1.778, 7.252], [-4.615, 4.436, 7.253], [-7.686, 4.444, 7.262], [-1.544, 2.667, 7.822], [-3.072, 5.33, 7.832], [-9.224, 5.33, 7.878], [-7.682, 2.663, 7.882], [-6.148, 0.012, 7.89], [-4.624, 2.66, 7.893], [-1.563, 2.671, 9.69], [-3.059, 0.006, 9.72], [-7.684, 2.662, 9.782], [-6.142, 0.016, 9.797], [-9.22, 5.336, 9.828], [-4.636, 2.658, 9.834], [-4.594, 4.454, 10.351], [-0.009, 1.812, 10.349], [-3.076, 1.77, 10.362], [-7.672, 4.431, 10.408], [-1.527, 4.425, 10.39], [-6.182, 1.772, 10.581], [-3.084, 5.275, 12.027], [-1.383, 2.642, 12.066], [-6.408, 1.808, 12.951], [-6.742, 4.495, 12.965], [-8.672, 2.086, 13.194], [-3.828, 2.624, 13.279], [-0.83, 4.904, 13.71], [-8.123, 3.173, 15.208], [-3.716, -0.022, 15.371], [-1.547, 2.315, 15.959], [-7.676, 0.524, 15.959], [-5.369, 2.818, 16.411], [-1.088, 4.943, 16.629], [-3.313, 1.222, 18.049], [-8.258, 3.354, 18.248], [-5.884, 0.284, 18.692], [-2.865, 3.877, 18.736], [-0.561, 0.866, 19.068], [-5.502, 2.941, 19.338], [-7.614, 4.564, 20.826], [-3.392, 1.381, 20.953], [-1.105, 3.726, 21.561], [-7.285, 1.899, 21.368]]}, "structure_relaxed_in_r2scan": {"lattice_angstrom": [[0.0, 5.327, 0.0], [-9.227, 0.0, 0.0], [-2.591, 0.395, 39.747]], "species": ["Pb", "Rh", "Pb", "Pb", "Pb", "Pb", "Rh", "Rh", "Rh", "Rh", "Si", "Si", "Si", "Si", "Si", "Si", "C", "C", "C", "C", "C", "C", "Si", "Si", "Si", "Si", "Si", "Si", "C", "C", "C", "C", "C", "C", "Si", "Si", "Si", "Si", "Si", "Si", "C", "C", "C", "C", "C", "C", "Si", "Si", "Si", "Si", "Si", "Si", "C", "C", "C", "C", "C", "C", "Si", "Si", "Si", "Si", "Si", "Si", "C", "C", "C", "C", "C", "C", "Si", "Si", "Si", "Si", "Si", "Si", "C", "C", "C", "C", "C", "C", "Si", "Si", "Si", "Si", "Si", "Si", "C", "C", "C", "C", "C", "C", "Si", "Si", "Si", "Si", "Si", "Si", "C", "C", "C", "C", "C", "C", "Si", "Si", "Si", "Si", "Si", "Si", "C", "C", "C", "C", "C", "C", "Si", "Si", "Si", "Si", "Si", "Si", "Rh", "Rh", "Rh", "Pb", "Si", "Pb", "Pb", "Rh", "Pb", "Pb", "Pb", "Pb", "Rh", "Rh", "Pb", "Pb", "Pb", "Pb", "Rh", "Rh", "Pb", "Pb", "Pb"], "cartesian_positions_angstrom": [[-2.216, 3.835, -17.878], [-7.242, 0.715, -18.04], [-4.935, 4.159, -15.937], [-2.712, 1.341, -15.668], [-7.36, 1.154, -15.238], [-0.364, 3.927, -15.173], [-6.262, 3.303, -13.678], [-3.032, 3.463, -13.668], [-4.78, 0.634, -13.672], [-0.834, 1.232, -13.556], [-2.83, 0.083, -12.412], [-8.064, 2.796, -12.319], [-4.627, 2.513, -12.318], [-6.451, 5.16, -12.267], [-1.387, 2.92, -12.165], [-8.926, 5.21, -12.125], [-3.024, 0.021, -10.468], [-4.62, 2.638, -10.442], [-7.743, 2.651, -10.408], [-6.168, 5.284, -10.393], [-1.524, 2.699, -10.327], [-9.208, 5.336, -10.278], [-4.59, 4.437, -9.848], [-6.179, 1.755, -9.823], [-3.071, 1.776, -9.793], [-1.529, 4.47, -9.721], [-9.234, 1.778, -9.71], [-7.689, 4.418, -9.706], [-4.6, 4.434, -7.924], [-3.076, 1.774, -7.894], [-6.156, 1.769, -7.912], [-9.229, 1.78, -7.836], [-1.54, 4.447, -7.844], [-7.681, 4.425, -7.837], [-4.614, 0.88, -7.274], [-6.134, 3.541, -7.258], [-3.079, 3.55, -7.251], [-7.684, 0.886, -7.237], [-1.544, 0.892, -7.228], [-9.228, 3.552, -7.217], [-9.227, 3.554, -5.332], [-1.541, 0.89, -5.339], [-6.142, 3.546, -5.357], [-7.685, 0.888, -5.345], [-3.078, 3.548, -5.353], [-4.614, 0.882, -5.367], [-7.683, 4.438, -4.725], [-9.227, 1.775, -4.72], [-4.612, 4.437, -4.728], [-6.146, 1.773, -4.728], [-1.541, 4.439, -4.722], [-3.08, 1.774, -4.726], [-7.69, 4.44, -2.836], [-9.227, 1.776, -2.836], [-4.614, 4.44, -2.836], [-6.152, 1.776, -2.836], [-1.538, 4.44, -2.836], [-3.076, 1.776, -2.836], [-6.152, 5.327, -2.205], [-7.69, 2.664, -2.205], [-3.076, 5.327, -2.205], [-4.614, 2.664, -2.205], [0.0, 0.0, -2.205], [-1.538, 2.664, -2.205], [-6.152, 5.327, -0.312], [-7.69, 2.664, -0.312], [-3.076, 5.327, -0.312], [-4.614, 2.664, -0.312], [0.0, 0.0, -0.312], [-1.538, 2.664, -0.312], [-7.69, 4.44, 0.312], [-9.227, 1.776, 0.312], [-4.614, 4.44, 0.312], [-6.152, 1.776, 0.312], [-1.538, 4.44, 0.312], [-3.076, 1.776, 0.312], [-7.69, 4.44, 2.199], [-9.227, 1.776, 2.199], [-4.614, 4.44, 2.199], [-6.152, 1.776, 2.199], [-1.538, 4.44, 2.199], [-3.076, 1.776, 2.199], [-9.227, 3.552, 2.83], [-1.538, 0.888, 2.83], [-6.152, 3.552, 2.83], [-7.69, 0.888, 2.83], [-3.076, 3.552, 2.83], [-4.614, 0.888, 2.83], [-9.226, 3.548, 4.727], [-1.54, 0.886, 4.725], [-6.154, 3.547, 4.728], [-7.689, 0.884, 4.727], [-3.077, 3.55, 4.726], [-4.617, 0.882, 4.725], [-7.689, 4.437, 5.356], [-9.226, 1.77, 5.348], [-4.619, 4.433, 5.35], [-6.153, 1.771, 5.353], [-1.535, 4.438, 5.342], [-3.082, 1.772, 5.342], [-1.534, 4.434, 7.234], [-3.087, 1.768, 7.232], [-9.227, 1.767, 7.241], [-6.155, 1.769, 7.242], [-4.62, 4.428, 7.244], [-7.687, 4.436, 7.252], [-1.545, 2.654, 7.834], [-3.078, 5.316, 7.836], [-9.222, 5.32, 7.882], [-7.684, 2.657, 7.883], [-6.151, 0.004, 7.893], [-4.63, 2.652, 7.889], [-1.56, 2.656, 9.709], [-3.067, -0.012, 9.71], [-7.683, 2.65, 9.77], [-6.146, 0.007, 9.792], [-9.216, 5.323, 9.816], [-4.643, 2.648, 9.811], [-4.607, 4.435, 10.354], [0.009, 1.788, 10.346], [-3.098, 1.756, 10.344], [-7.671, 4.417, 10.423], [-1.525, 4.42, 10.38], [-6.183, 1.768, 10.579], [-3.093, 5.265, 11.969], [-1.392, 2.58, 12.016], [-6.425, 1.878, 12.94], [-6.691, 4.575, 12.965], [-8.651, 2.263, 13.131], [-3.812, 2.619, 13.305], [-0.922, 4.938, 13.68], [-8.176, 3.219, 15.18], [-3.82, -0.01, 15.43], [-1.603, 2.383, 15.929], [-7.748, 0.561, 15.931], [-5.422, 2.787, 16.472], [-1.21, 5.02, 16.549], [-3.376, 1.289, 18.006], [-8.245, 3.455, 18.306], [-5.874, 0.277, 18.749], [-2.856, 3.93, 18.691], [-0.594, 0.913, 18.99], [-5.432, 2.934, 19.428], [-7.456, 4.528, 20.986], [-3.302, 1.461, 20.935], [-0.943, 3.799, 21.715], [-7.214, 1.855, 21.395]]}}, {"contact_face": "(101)", "contact_strains_percent": [0.5, -5.1], "area_angstrom2": 57.4, "formula": "C56Pb22Rh16Si63", "electron_barrier_eV": 1.44, "hole_barrier_eV": 1.7, "interface_energy_J_per_m2": 1.14, "rough_electron_barrier_at_the_opposite_face_eV": 1.36, "k_mesh": [6, 4, 1], "largest_force_eV_per_angstrom": 0.085, "relaxation_settled": true, "thickest_mixed_layer_angstrom": 0.0, "contact_atoms": 38, "contact_atoms_over_3.6_angstrom_from_the_semiconductors": 24, "structure_from_the_learned_potential": {"lattice_angstrom": [[0.0, 5.327, 0.0], [-10.765, -2.664, 0.0], [2.537, -1.822, 36.655]], "species": ["Pb", "Pb", "Rh", "Rh", "Pb", "Pb", "Pb", "Pb", "Rh", "Rh", "Rh", "Rh", "Si", "Si", "Si", "Si", "Si", "Si", "Si", "C", "C", "C", "C", "C", "C", "C", "Si", "Si", "Si", "Si", "Si", "Si", "Si", "C", "C", "C", "C", "C", "C", "C", "Si", "Si", "Si", "Si", "Si", "Si", "Si", "C", "C", "C", "C", "C", "C", "C", "Si", "Si", "Si", "Si", "Si", "Si", "Si", "C", "C", "C", "C", "C", "C", "C", "Si", "Si", "Si", "Si", "Si", "Si", "Si", "C", "C", "C", "C", "C", "C", "C", "Si", "Si", "Si", "Si", "Si", "Si", "Si", "C", "C", "C", "C", "C", "C", "C", "Si", "Si", "Si", "Si", "Si", "Si", "Si", "C", "C", "C", "C", "C", "C", "C", "Si", "Si", "Si", "Si", "Si", "Si", "Si", "C", "C", "C", "C", "C", "C", "C", "Si", "Si", "Si", "Si", "Si", "Si", "Si", "Rh", "Rh", "Rh", "Rh", "Pb", "Pb", "Pb", "Pb", "Pb", "Pb", "Rh", "Pb", "Rh", "Pb", "Pb", "Pb", "Rh", "Rh", "Pb", "Pb", "Pb", "Pb", "Rh", "Rh", "Pb", "Pb"], "cartesian_positions_angstrom": [[-9.815, 1.92, -14.155], [-4.426, 0.474, -14.116], [-7.265, 0.646, -13.962], [-1.842, 4.542, -13.862], [-6.56, 3.268, -13.545], [-1.084, 1.858, -13.459], [-3.719, 3.069, -12.349], [-8.913, -0.373, -11.96], [-0.172, 0.345, -11.181], [-5.961, 0.164, -11.164], [-7.928, 2.331, -11.158], [-3.023, 0.221, -11.133], [-7.21, -1.203, -9.805], [-1.572, 4.296, -9.769], [-9.62, 1.616, -9.779], [-6.009, 1.936, -9.75], [-4.53, -1.081, -9.733], [-0.225, 2.105, -9.696], [-2.976, 2.019, -9.674], [-7.66, -0.919, -7.966], [-9.277, 1.76, -7.908], [-6.136, 1.763, -7.874], [-1.548, 4.452, -7.861], [-0.024, 1.798, -7.847], [-4.59, -0.891, -7.849], [-3.072, 1.794, -7.814], [-7.701, 0.872, -7.324], [-9.227, -1.779, -7.313], [-4.607, 0.881, -7.235], [-1.538, 0.889, -7.223], [-6.132, 3.538, -7.235], [-0.022, 3.56, -7.202], [-3.066, 3.564, -7.196], [-1.538, 0.885, -5.336], [-9.222, -1.774, -5.392], [-10.77, 0.892, -5.328], [-6.151, 3.551, -5.349], [-7.694, 0.88, -5.399], [-3.074, 3.556, -5.321], [-4.613, 0.886, -5.346], [-10.76, -0.891, -4.726], [-7.693, -0.887, -4.736], [-9.222, 1.778, -4.736], [-4.616, -0.887, -4.714], [-6.158, 1.77, -4.732], [-1.538, 4.442, -4.706], [-3.076, 1.775, -4.714], [-10.765, -0.888, -2.836], [-7.69, -0.888, -2.836], [-9.227, 1.776, -2.836], [-4.614, -0.888, -2.836], [-6.152, 1.776, -2.836], [-1.538, 4.44, -2.836], [-3.076, 1.776, -2.836], [-9.227, 0.0, -2.205], [-6.152, 0.0, -2.205], [-7.69, 2.664, -2.205], [-3.076, 0.0, -2.205], [-4.614, 2.664, -2.205], [0.0, 0.0, -2.205], [-1.538, 2.664, -2.205], [-9.227, 0.0, -0.312], [-6.152, 0.0, -0.312], [-7.69, 2.664, -0.312], [-3.076, 0.0, -0.312], [-4.614, 2.664, -0.312], [0.0, 0.0, -0.312], [-1.538, 2.664, -0.312], [-10.765, -0.888, 0.312], [-7.69, -0.888, 0.312], [-9.227, 1.776, 0.312], [-4.614, -0.888, 0.312], [-6.152, 1.776, 0.312], [-1.538, 4.44, 0.312], [-3.076, 1.776, 0.312], [-10.765, -0.888, 2.199], [-7.69, -0.888, 2.199], [-9.227, 1.776, 2.199], [-4.614, -0.888, 2.199], [-6.152, 1.776, 2.199], [-1.538, 4.44, 2.199], [-3.076, 1.776, 2.199], [-1.538, 0.888, 2.83], [-9.227, -1.776, 2.83], [-10.765, 0.888, 2.83], [-6.152, 3.552, 2.83], [-7.69, 0.888, 2.83], [-3.076, 3.552, 2.83], [-4.614, 0.888, 2.83], [-1.532, 0.888, 4.731], [-9.225, -1.779, 4.733], [-10.768, 0.883, 4.732], [-6.154, 3.558, 4.724], [-7.692, 0.892, 4.724], [-3.075, 3.554, 4.729], [-4.612, 0.889, 4.72], [-10.757, -0.892, 5.363], [-7.691, -0.879, 5.352], [-9.234, 1.769, 5.355], [-4.617, -0.884, 5.344], [-6.151, 1.78, 5.336], [-1.537, 4.441, 5.352], [-3.074, 1.774, 5.339], [-6.149, 1.789, 7.216], [-3.073, 1.767, 7.228], [-4.622, -0.878, 7.235], [-7.688, -0.87, 7.246], [-9.239, 1.766, 7.25], [-1.54, 4.438, 7.251], [-10.75, -0.894, 7.274], [-7.697, 2.669, 7.832], [-1.538, 2.656, 7.844], [-4.61, 2.671, 7.841], [-3.091, -0.009, 7.867], [-6.153, 0.029, 7.875], [-10.761, 2.651, 7.901], [-9.209, 0.005, 7.923], [-7.71, 2.67, 9.681], [-4.592, 2.673, 9.732], [-1.54, 2.656, 9.726], [-3.106, -0.018, 9.756], [-6.155, 0.077, 9.785], [-10.76, 2.647, 9.844], [-9.184, 0.001, 9.887], [-10.759, -0.888, 10.367], [-3.092, 1.758, 10.354], [-6.167, 1.903, 10.379], [-1.554, 4.429, 10.383], [-7.597, -0.951, 10.438], [-4.714, -0.923, 10.461], [-9.173, 1.819, 10.539], [-3.097, -0.042, 12.026], [-1.496, 2.606, 12.017], [-6.276, 3.466, 12.304], [-8.793, 2.289, 12.815], [-9.585, -0.338, 13.137], [-6.343, 0.767, 13.241], [-0.77, 5.078, 13.444], [-3.843, 2.794, 13.393], [-7.186, 3.528, 15.328], [-1.645, 2.355, 15.549], [-6.52, 0.87, 16.059], [-3.919, -0.161, 16.004], [-1.117, 5.02, 16.219], [-9.311, 1.18, 16.123], [-4.807, 2.537, 17.661], [-10.127, -1.444, 17.81], [-7.688, 2.459, 18.239], [-2.39, 1.168, 18.288], [-7.004, -0.207, 18.583], [-1.658, 3.82, 18.664], [-4.266, -0.054, 20.052], [-9.622, 1.244, 20.107], [-8.881, -1.418, 20.522], [-3.512, 2.608, 20.528], [-6.384, 2.613, 20.833], [-0.998, 1.232, 20.85]]}, "structure_relaxed_in_r2scan": {"lattice_angstrom": [[0.0, 5.327, 0.0], [-10.765, -2.664, 0.0], [2.587, -1.84, 36.598]], "species": ["Pb", "Pb", "Rh", "Rh", "Pb", "Pb", "Pb", "Pb", "Rh", "Rh", "Rh", "Rh", "Si", "Si", "Si", "Si", "Si", "Si", "Si", "C", "C", "C", "C", "C", "C", "C", "Si", "Si", "Si", "Si", "Si", "Si", "Si", "C", "C", "C", "C", "C", "C", "C", "Si", "Si", "Si", "Si", "Si", "Si", "Si", "C", "C", "C", "C", "C", "C", "C", "Si", "Si", "Si", "Si", "Si", "Si", "Si", "C", "C", "C", "C", "C", "C", "C", "Si", "Si", "Si", "Si", "Si", "Si", "Si", "C", "C", "C", "C", "C", "C", "C", "Si", "Si", "Si", "Si", "Si", "Si", "Si", "C", "C", "C", "C", "C", "C", "C", "Si", "Si", "Si", "Si", "Si", "Si", "Si", "C", "C", "C", "C", "C", "C", "C", "Si", "Si", "Si", "Si", "Si", "Si", "Si", "C", "C", "C", "C", "C", "C", "C", "Si", "Si", "Si", "Si", "Si", "Si", "Si", "Rh", "Rh", "Rh", "Rh", "Pb", "Pb", "Pb", "Pb", "Pb", "Pb", "Rh", "Pb", "Rh", "Pb", "Pb", "Pb", "Rh", "Rh", "Pb", "Pb", "Pb", "Pb", "Rh", "Rh", "Pb", "Pb"], "cartesian_positions_angstrom": [[-9.838, 1.923, -14.151], [-4.444, 0.494, -14.093], [-7.301, 0.655, -13.945], [-1.861, 4.564, -13.846], [-6.563, 3.266, -13.528], [-1.081, 1.878, -13.438], [-3.712, 3.091, -12.354], [-8.918, -0.364, -11.962], [-0.171, 0.381, -11.166], [-5.92, 0.166, -11.166], [-7.918, 2.316, -11.164], [-3.008, 0.213, -11.091], [-7.193, -1.21, -9.824], [-1.549, 4.293, -9.757], [-9.622, 1.631, -9.79], [-6.007, 1.942, -9.756], [-4.527, -1.097, -9.715], [-0.187, 2.137, -9.702], [-3.051, 2.032, -9.682], [-7.651, -0.925, -7.976], [-9.274, 1.752, -7.914], [-6.13, 1.765, -7.875], [-1.544, 4.448, -7.848], [-0.024, 1.8, -7.849], [-4.584, -0.896, -7.833], [-3.069, 1.797, -7.817], [-7.694, 0.869, -7.337], [-9.226, -1.784, -7.33], [-4.602, 0.879, -7.239], [-1.539, 0.886, -7.231], [-6.128, 3.538, -7.228], [-0.017, 3.559, -7.195], [-3.061, 3.565, -7.186], [-1.538, 0.884, -5.337], [-9.222, -1.776, -5.397], [-10.769, 0.89, -5.321], [-6.152, 3.549, -5.342], [-7.695, 0.878, -5.4], [-3.072, 3.554, -5.311], [-4.612, 0.886, -5.344], [-10.76, -0.894, -4.73], [-7.696, -0.888, -4.741], [-9.221, 1.777, -4.741], [-4.614, -0.887, -4.716], [-6.158, 1.766, -4.736], [-1.537, 4.442, -4.707], [-3.074, 1.773, -4.716], [-10.765, -0.888, -2.836], [-7.69, -0.888, -2.836], [-9.227, 1.776, -2.836], [-4.614, -0.888, -2.836], [-6.152, 1.776, -2.836], [-1.538, 4.44, -2.836], [-3.076, 1.776, -2.836], [-9.227, 0.0, -2.205], [-6.152, 0.0, -2.205], [-7.69, 2.664, -2.205], [-3.076, 0.0, -2.205], [-4.614, 2.664, -2.205], [0.0, 0.0, -2.205], [-1.538, 2.664, -2.205], [-9.227, 0.0, -0.312], [-6.152, 0.0, -0.312], [-7.69, 2.664, -0.312], [-3.076, 0.0, -0.312], [-4.614, 2.664, -0.312], [0.0, 0.0, -0.312], [-1.538, 2.664, -0.312], [-10.765, -0.888, 0.312], [-7.69, -0.888, 0.312], [-9.227, 1.776, 0.312], [-4.614, -0.888, 0.312], [-6.152, 1.776, 0.312], [-1.538, 4.44, 0.312], [-3.076, 1.776, 0.312], [-10.765, -0.888, 2.199], [-7.69, -0.888, 2.199], [-9.227, 1.776, 2.199], [-4.614, -0.888, 2.199], [-6.152, 1.776, 2.199], [-1.538, 4.44, 2.199], [-3.076, 1.776, 2.199], [-1.538, 0.888, 2.83], [-9.227, -1.776, 2.83], [-10.765, 0.888, 2.83], [-6.152, 3.552, 2.83], [-7.69, 0.888, 2.83], [-3.076, 3.552, 2.83], [-4.614, 0.888, 2.83], [-1.532, 0.888, 4.729], [-9.227, -1.777, 4.729], [-10.77, 0.885, 4.727], [-6.155, 3.558, 4.72], [-7.693, 0.894, 4.719], [-3.076, 3.553, 4.728], [-4.611, 0.888, 4.718], [-10.758, -0.888, 5.364], [-7.691, -0.877, 5.35], [-9.235, 1.771, 5.353], [-4.618, -0.885, 5.349], [-6.15, 1.78, 5.337], [-1.539, 4.441, 5.356], [-3.074, 1.773, 5.346], [-6.148, 1.787, 7.211], [-3.074, 1.768, 7.233], [-4.624, -0.879, 7.238], [-7.689, -0.871, 7.234], [-9.238, 1.767, 7.24], [-1.542, 4.44, 7.253], [-10.754, -0.89, 7.269], [-7.696, 2.67, 7.826], [-1.54, 2.659, 7.856], [-4.613, 2.669, 7.851], [-3.092, -0.007, 7.874], [-6.158, 0.027, 7.877], [-10.76, 2.654, 7.903], [-9.207, 0.005, 7.923], [-7.71, 2.668, 9.666], [-4.605, 2.671, 9.739], [-1.544, 2.662, 9.73], [-3.098, -0.01, 9.756], [-6.164, 0.07, 9.78], [-10.753, 2.652, 9.824], [-9.184, 0.003, 9.875], [-10.759, -0.885, 10.359], [-3.099, 1.764, 10.366], [-6.182, 1.889, 10.394], [-1.545, 4.438, 10.386], [-7.608, -0.958, 10.446], [-4.706, -0.913, 10.438], [-9.168, 1.826, 10.526], [-3.188, -0.05, 12.014], [-1.457, 2.619, 11.995], [-6.33, 3.481, 12.32], [-8.781, 2.298, 12.795], [-9.551, -0.323, 13.125], [-6.292, 0.764, 13.238], [-0.801, 5.083, 13.442], [-3.835, 2.781, 13.386], [-7.219, 3.52, 15.375], [-1.602, 2.37, 15.54], [-6.522, 0.882, 16.048], [-3.896, -0.151, 16.011], [-1.102, 5.052, 16.246], [-9.322, 1.149, 16.138], [-4.818, 2.544, 17.607], [-10.119, -1.466, 17.832], [-7.702, 2.416, 18.262], [-2.441, 1.168, 18.268], [-7.0, -0.24, 18.551], [-1.686, 3.811, 18.638], [-4.259, -0.06, 20.016], [-9.62, 1.209, 20.086], [-8.834, -1.453, 20.514], [-3.452, 2.612, 20.535], [-6.343, 2.602, 20.809], [-0.972, 1.225, 20.827]]}}, {"contact_face": "(112)", "contact_strains_percent": [-3.0, -4.7], "area_angstrom2": 49.2, "formula": "C54Pb20Rh15Si60", "electron_barrier_eV": 1.57, "hole_barrier_eV": 1.57, "interface_energy_J_per_m2": 1.21, "rough_electron_barrier_at_the_opposite_face_eV": 1.28, "k_mesh": [6, 4, 1], "largest_force_eV_per_angstrom": 0.043, "relaxation_settled": true, "thickest_mixed_layer_angstrom": 0.0, "contact_atoms": 35, "contact_atoms_over_3.6_angstrom_from_the_semiconductors": 24, "structure_from_the_learned_potential": {"lattice_angstrom": [[0.0, 5.327, 0.0], [-9.227, 0.0, 0.0], [0.868, -0.698, 39.866]], "species": ["Rh", "Rh", "Pb", "Pb", "Pb", "Pb", "Rh", "Rh", "Rh", "Si", "Si", "Si", "Si", "Si", "Si", "C", "C", "C", "C", "C", "C", "Si", "Si", "Si", "Si", "Si", "Si", "C", "C", "C", "C", "C", "C", "Si", "Si", "Si", "Si", "Si", "Si", "C", "C", "C", "C", "C", "C", "Si", "Si", "Si", "Si", "Si", "Si", "C", "C", "C", "C", "C", "C", "Si", "Si", "Si", "Si", "Si", "Si", "C", "C", "C", "C", "C", "C", "Si", "Si", "Si", "Si", "Si", "Si", "C", "C", "C", "C", "C", "C", "Si", "Si", "Si", "Si", "Si", "Si", "C", "C", "C", "C", "C", "C", "Si", "Si", "Si", "Si", "Si", "Si", "C", "C", "C", "C", "C", "C", "Si", "Si", "Si", "Si", "Si", "Si", "C", "C", "C", "C", "C", "C", "Si", "Si", "Si", "Si", "Si", "Si", "Rh", "Rh", "Rh", "Rh", "Pb", "Pb", "Pb", "Pb", "Rh", "Rh", "Pb", "Pb", "Pb", "Pb", "Rh", "Rh", "Pb", "Pb", "Pb", "Pb", "Rh", "Rh", "Pb", "Pb", "Pb", "Pb"], "cartesian_positions_angstrom": [[-0.074, 1.959, -16.583], [-4.653, 1.963, -16.494], [-0.731, 4.624, -16.378], [-4.065, 4.587, -15.879], [-7.021, 0.882, -15.325], [-2.414, 1.948, -14.695], [-1.562, 4.579, -13.677], [-4.821, 0.977, -13.648], [-9.056, 1.768, -13.636], [-3.429, 4.922, -12.347], [-7.539, 2.946, -12.273], [-8.963, 5.25, -12.264], [-6.215, 5.058, -12.247], [-4.802, 2.838, -12.233], [-1.09, 2.946, -12.212], [-3.116, 5.294, -10.458], [-1.51, 2.682, -10.426], [-7.67, 2.687, -10.379], [-9.207, 0.013, -10.378], [-6.167, 5.311, -10.365], [-4.64, 2.648, -10.359], [-3.084, 1.756, -9.847], [-1.55, 4.466, -9.791], [-9.202, 1.782, -9.766], [-6.157, 1.764, -9.753], [-4.628, 4.422, -9.737], [-7.69, 4.442, -9.713], [-3.068, 1.77, -7.928], [-1.543, 4.441, -7.899], [-9.225, 1.78, -7.879], [-6.156, 1.769, -7.864], [-4.616, 4.436, -7.861], [-7.692, 4.439, -7.843], [-3.074, 3.543, -7.258], [-1.54, 0.888, -7.258], [-4.606, 0.888, -7.249], [-0.007, 3.554, -7.239], [-6.152, 3.546, -7.226], [-7.69, 0.889, -7.226], [-9.232, 3.551, -5.349], [-1.539, 0.887, -5.361], [-6.151, 3.55, -5.34], [-7.691, 0.89, -5.341], [-3.073, 3.547, -5.36], [-4.609, 0.89, -5.354], [-7.692, 4.439, -4.721], [-9.231, 1.775, -4.722], [-4.61, 4.439, -4.726], [-6.149, 1.774, -4.721], [-1.54, 4.439, -4.726], [-3.074, 1.775, -4.725], [-7.69, 4.44, -2.836], [-9.227, 1.776, -2.836], [-4.614, 4.44, -2.836], [-6.152, 1.776, -2.836], [-1.538, 4.44, -2.836], [-3.076, 1.776, -2.836], [-6.152, 5.327, -2.205], [-7.69, 2.664, -2.205], [-3.076, 5.327, -2.205], [-4.614, 2.664, -2.205], [0.0, 0.0, -2.205], [-1.538, 2.664, -2.205], [-6.152, 5.327, -0.312], [-7.69, 2.664, -0.312], [-3.076, 5.327, -0.312], [-4.614, 2.664, -0.312], [0.0, 0.0, -0.312], [-1.538, 2.664, -0.312], [-7.69, 4.44, 0.312], [-9.227, 1.776, 0.312], [-4.614, 4.44, 0.312], [-6.152, 1.776, 0.312], [-1.538, 4.44, 0.312], [-3.076, 1.776, 0.312], [-7.69, 4.44, 2.199], [-9.227, 1.776, 2.199], [-4.614, 4.44, 2.199], [-6.152, 1.776, 2.199], [-1.538, 4.44, 2.199], [-3.076, 1.776, 2.199], [-9.227, 3.552, 2.83], [-1.538, 0.888, 2.83], [-6.152, 3.552, 2.83], [-7.69, 0.888, 2.83], [-3.076, 3.552, 2.83], [-4.614, 0.888, 2.83], [-9.229, 3.55, 4.734], [-1.537, 0.88, 4.729], [-6.151, 3.56, 4.722], [-7.692, 0.891, 4.72], [-3.072, 3.551, 4.734], [-4.61, 0.891, 4.72], [-7.69, 4.446, 5.347], [-9.232, 1.77, 5.349], [-4.612, 4.447, 5.346], [-6.151, 1.78, 5.329], [-1.537, 4.435, 5.372], [-3.07, 1.77, 5.349], [-6.152, 1.79, 7.203], [-4.616, 4.452, 7.237], [-7.685, 4.454, 7.237], [-3.068, 1.764, 7.239], [-0.006, 1.764, 7.24], [-1.538, 4.432, 7.29], [-7.694, 2.667, 7.832], [-4.608, 2.666, 7.831], [-6.15, 0.032, 7.86], [-1.537, 2.635, 7.896], [-9.209, 5.328, 7.902], [-3.094, 5.328, 7.903], [-7.702, 2.662, 9.688], [-4.601, 2.661, 9.688], [-6.151, 0.079, 9.767], [-1.541, 2.589, 9.78], [-9.183, 5.306, 9.848], [-3.122, 5.304, 9.848], [-1.538, 4.414, 10.273], [-6.152, 1.888, 10.401], [-4.734, 4.376, 10.416], [-7.568, 4.376, 10.416], [-9.14, 1.757, 10.507], [-3.164, 1.755, 10.508], [-1.534, 2.88, 11.995], [-6.145, 3.428, 12.277], [-8.406, 1.774, 12.905], [-3.89, 1.777, 12.905], [-8.9, 4.486, 13.028], [-3.394, 4.49, 13.03], [-6.148, 0.585, 13.678], [-1.532, 1.734, 14.52], [-8.46, 0.349, 15.636], [-3.823, 0.353, 15.64], [-4.625, 3.009, 15.619], [-7.66, 3.008, 15.615], [-1.529, 4.245, 16.444], [-6.145, 0.28, 17.31], [-8.476, 4.235, 18.251], [-3.812, 4.223, 18.238], [-3.068, 1.551, 18.229], [-9.246, 1.569, 18.207], [-6.15, 2.817, 19.13], [-1.543, 4.179, 19.994], [-3.87, 2.705, 20.769], [-8.455, 2.808, 20.837], [-7.632, 0.135, 20.817], [-4.573, 0.039, 20.953], [-1.539, 1.397, 21.74], [-6.084, 2.81, 22.699]]}, "structure_relaxed_in_r2scan": {"lattice_angstrom": [[0.0, 5.327, 0.0], [-9.227, 0.0, 0.0], [0.859, -0.784, 39.838]], "species": ["Rh", "Rh", "Pb", "Pb", "Pb", "Pb", "Rh", "Rh", "Rh", "Si", "Si", "Si", "Si", "Si", "Si", "C", "C", "C", "C", "C", "C", "Si", "Si", "Si", "Si", "Si", "Si", "C", "C", "C", "C", "C", "C", "Si", "Si", "Si", "Si", "Si", "Si", "C", "C", "C", "C", "C", "C", "Si", "Si", "Si", "Si", "Si", "Si", "C", "C", "C", "C", "C", "C", "Si", "Si", "Si", "Si", "Si", "Si", "C", "C", "C", "C", "C", "C", "Si", "Si", "Si", "Si", "Si", "Si", "C", "C", "C", "C", "C", "C", "Si", "Si", "Si", "Si", "Si", "Si", "C", "C", "C", "C", "C", "C", "Si", "Si", "Si", "Si", "Si", "Si", "C", "C", "C", "C", "C", "C", "Si", "Si", "Si", "Si", "Si", "Si", "C", "C", "C", "C", "C", "C", "Si", "Si", "Si", "Si", "Si", "Si", "Rh", "Rh", "Rh", "Rh", "Pb", "Pb", "Pb", "Pb", "Rh", "Rh", "Pb", "Pb", "Pb", "Pb", "Rh", "Rh", "Pb", "Pb", "Pb", "Pb", "Rh", "Rh", "Pb", "Pb", "Pb", "Pb"], "cartesian_positions_angstrom": [[-0.043, 2.022, -16.537], [-4.657, 2.017, -16.488], [-0.688, 4.675, -16.355], [-4.043, 4.63, -16.026], [-6.97, 0.974, -15.297], [-2.394, 2.008, -14.746], [-1.611, 4.609, -13.656], [-4.774, 1.008, -13.641], [-9.035, 1.706, -13.604], [-3.416, 4.988, -12.311], [-7.591, 2.976, -12.266], [-9.017, 5.217, -12.236], [-6.15, 5.046, -12.256], [-4.819, 2.832, -12.232], [-1.132, 2.917, -12.244], [-3.116, 5.287, -10.434], [-1.516, 2.666, -10.435], [-7.668, 2.685, -10.374], [-9.211, 0.001, -10.357], [-6.165, 5.306, -10.368], [-4.642, 2.651, -10.361], [-3.087, 1.754, -9.842], [-1.549, 4.448, -9.785], [-9.204, 1.776, -9.773], [-6.158, 1.759, -9.756], [-4.631, 4.419, -9.725], [-7.689, 4.436, -9.706], [-3.07, 1.768, -7.922], [-1.543, 4.436, -7.893], [-9.225, 1.777, -7.882], [-6.156, 1.764, -7.866], [-4.619, 4.431, -7.853], [-7.69, 4.437, -7.839], [-3.074, 3.54, -7.255], [-1.541, 0.886, -7.26], [-4.608, 0.885, -7.248], [-0.007, 3.548, -7.24], [-6.154, 3.54, -7.225], [-7.691, 0.888, -7.228], [-9.232, 3.55, -5.348], [-1.54, 0.886, -5.36], [-6.152, 3.547, -5.339], [-7.692, 0.888, -5.34], [-3.074, 3.544, -5.358], [-4.61, 0.886, -5.352], [-7.692, 4.438, -4.721], [-9.231, 1.774, -4.723], [-4.611, 4.436, -4.725], [-6.15, 1.773, -4.72], [-1.54, 4.438, -4.726], [-3.075, 1.773, -4.725], [-7.69, 4.44, -2.836], [-9.227, 1.776, -2.836], [-4.614, 4.44, -2.836], [-6.152, 1.776, -2.836], [-1.538, 4.44, -2.836], [-3.076, 1.776, -2.836], [-6.152, 5.327, -2.205], [-7.69, 2.664, -2.205], [-3.076, 5.327, -2.205], [-4.614, 2.664, -2.205], [0.0, 0.0, -2.205], [-1.538, 2.664, -2.205], [-6.152, 5.327, -0.312], [-7.69, 2.664, -0.312], [-3.076, 5.327, -0.312], [-4.614, 2.664, -0.312], [0.0, 0.0, -0.312], [-1.538, 2.664, -0.312], [-7.69, 4.44, 0.312], [-9.227, 1.776, 0.312], [-4.614, 4.44, 0.312], [-6.152, 1.776, 0.312], [-1.538, 4.44, 0.312], [-3.076, 1.776, 0.312], [-7.69, 4.44, 2.199], [-9.227, 1.776, 2.199], [-4.614, 4.44, 2.199], [-6.152, 1.776, 2.199], [-1.538, 4.44, 2.199], [-3.076, 1.776, 2.199], [-9.227, 3.552, 2.83], [-1.538, 0.888, 2.83], [-6.152, 3.552, 2.83], [-7.69, 0.888, 2.83], [-3.076, 3.552, 2.83], [-4.614, 0.888, 2.83], [-9.229, 3.552, 4.731], [-1.538, 0.883, 4.724], [-6.152, 3.559, 4.72], [-7.692, 0.891, 4.717], [-3.074, 3.552, 4.732], [-4.612, 0.89, 4.717], [-7.69, 4.448, 5.349], [-9.232, 1.772, 5.349], [-4.614, 4.447, 5.349], [-6.152, 1.78, 5.332], [-1.538, 4.439, 5.368], [-3.072, 1.772, 5.349], [-6.153, 1.787, 7.203], [-4.618, 4.452, 7.237], [-7.686, 4.452, 7.237], [-3.069, 1.768, 7.238], [-0.007, 1.767, 7.237], [-1.539, 4.433, 7.279], [-7.692, 2.666, 7.833], [-4.612, 2.665, 7.833], [-6.152, 0.031, 7.866], [-1.538, 2.64, 7.893], [-9.214, 5.328, 7.899], [-3.091, 5.328, 7.9], [-7.694, 2.655, 9.69], [-4.611, 2.655, 9.689], [-6.152, 0.067, 9.77], [-1.539, 2.591, 9.785], [-9.189, 5.305, 9.839], [-3.116, 5.305, 9.839], [-1.539, 4.412, 10.286], [-6.153, 1.864, 10.426], [-4.724, 4.374, 10.41], [-7.581, 4.374, 10.41], [-9.142, 1.762, 10.497], [-3.163, 1.762, 10.496], [-1.538, 2.881, 12.027], [-6.144, 3.412, 12.306], [-8.294, 1.804, 12.833], [-4.013, 1.814, 12.833], [-8.928, 4.538, 13.03], [-3.36, 4.552, 13.032], [-6.149, 0.529, 13.78], [-1.528, 1.726, 14.556], [-8.472, 0.319, 15.658], [-3.793, 0.323, 15.67], [-4.616, 3.0, 15.62], [-7.671, 2.996, 15.634], [-1.527, 4.23, 16.466], [-6.138, 0.254, 17.309], [-8.427, 4.221, 18.26], [-3.863, 4.23, 18.289], [-3.089, 1.557, 18.22], [-9.22, 1.553, 18.203], [-6.146, 2.821, 19.162], [-1.534, 4.166, 19.952], [-3.831, 2.738, 20.809], [-8.48, 2.794, 20.806], [-7.639, 0.121, 20.836], [-4.567, 0.064, 20.93], [-1.523, 1.39, 21.709], [-6.096, 2.782, 22.69]]}}, {"contact_face": "(310)", "contact_strains_percent": [4.5, 0.2], "area_angstrom2": 65.5, "formula": "C72Pb23Rh16Si80", "electron_barrier_eV": 1.0, "hole_barrier_eV": 2.13, "interface_energy_J_per_m2": 1.37, "rough_electron_barrier_at_the_opposite_face_eV": 1.5, "k_mesh": [4, 4, 1], "largest_force_eV_per_angstrom": 0.061, "relaxation_settled": true, "thickest_mixed_layer_angstrom": 0.0, "contact_atoms": 39, "contact_atoms_over_3.6_angstrom_from_the_semiconductors": 25, "structure_from_the_learned_potential": {"lattice_angstrom": [[-6.152, 0.0, 0.0], [3.076, -10.655, 0.0], [0.011, -2.943, 38.285]], "species": ["Pb", "Pb", "Rh", "Rh", "Pb", "Pb", "Pb", "Pb", "Pb", "Pb", "Rh", "Rh", "Rh", "Rh", "Si", "Si", "Si", "Si", "Si", "Si", "Si", "Si", "C", "C", "C", "C", "C", "C", "C", "C", "Si", "Si", "Si", "Si", "Si", "Si", "Si", "Si", "C", "C", "C", "C", "C", "C", "C", "C", "Si", "Si", "Si", "Si", "Si", "Si", "Si", "Si", "C", "C", "C", "C", "C", "C", "C", "C", "Si", "Si", "Si", "Si", "Si", "Si", "Si", "Si", "C", "C", "C", "C", "C", "C", "C", "C", "Si", "Si", "Si", "Si", "Si", "Si", "Si", "Si", "C", "C", "C", "C", "C", "C", "C", "C", "Si", "Si", "Si", "Si", "Si", "Si", "Si", "Si", "C", "C", "C", "C", "C", "C", "C", "C", "Si", "Si", "Si", "Si", "Si", "Si", "Si", "Si", "C", "C", "C", "C", "C", "C", "C", "C", "Si", "Si", "Si", "Si", "Si", "Si", "Si", "Si", "C", "C", "C", "C", "C", "C", "C", "C", "Si", "Si", "Si", "Si", "Si", "Si", "Si", "Si", "C", "C", "C", "C", "C", "C", "C", "C", "Si", "Si", "Si", "Si", "Si", "Si", "Si", "Si", "Rh", "Rh", "Rh", "Rh", "Pb", "Pb", "Pb", "Pb", "Pb", "Rh", "Rh", "Pb", "Pb", "Pb", "Pb", "Rh", "Rh", "Pb", "Pb", "Pb", "Pb", "Rh", "Rh", "Pb", "Pb"], "cartesian_positions_angstrom": [[-0.108, -8.085, -17.722], [-3.216, -0.948, -17.42], [-1.713, -3.515, -17.34], [-4.776, -3.437, -17.23], [-3.161, -9.384, -16.852], [-3.262, -5.855, -16.536], [-0.225, -5.156, -15.648], [-0.202, -1.761, -15.624], [0.063, -9.274, -14.806], [-3.446, -3.076, -14.501], [-3.322, -8.899, -13.679], [-4.35, -5.788, -13.675], [-1.768, -0.883, -13.56], [-0.866, -6.831, -13.483], [1.343, -7.718, -12.41], [-2.554, -5.365, -12.371], [0.04, -5.028, -12.282], [-6.115, -0.104, -12.254], [-1.238, -2.785, -12.236], [-4.946, -2.337, -12.218], [-1.548, -8.534, -12.186], [-3.456, -0.08, -12.156], [1.477, -7.961, -10.48], [-2.981, -5.331, -10.479], [0.046, -5.285, -10.401], [-1.511, -2.667, -10.371], [-4.612, -2.65, -10.368], [-1.574, -8.052, -10.363], [-0.043, -0.003, -10.36], [-3.114, -0.029, -10.311], [1.584, -6.19, -9.84], [-3.054, -3.555, -9.815], [-1.49, -6.236, -9.804], [-3.138, -8.878, -9.779], [-0.018, -8.892, -9.758], [-1.563, -0.904, -9.748], [0.016, -3.541, -9.717], [-4.651, -0.889, -9.697], [1.562, -6.209, -7.925], [-3.073, -3.559, -7.904], [-1.52, -6.223, -7.905], [-3.103, -8.878, -7.884], [0.001, -8.877, -7.874], [-1.548, -0.897, -7.859], [0.004, -3.552, -7.848], [-4.633, -0.889, -7.832], [-3.067, -7.102, -7.262], [0.02, -7.098, -7.262], [-1.537, -4.448, -7.252], [-4.603, -4.444, -7.251], [-1.55, -9.758, -7.24], [-3.084, -1.786, -7.235], [1.527, -9.773, -7.233], [-0.013, -1.78, -7.213], [1.536, -9.769, -5.343], [0.008, -7.099, -5.362], [-1.54, -4.443, -5.355], [-1.542, -9.761, -5.348], [-3.072, -7.102, -5.361], [-4.609, -4.443, -5.354], [-0.005, -1.778, -5.331], [-3.079, -1.782, -5.344], [-3.078, -8.876, -4.724], [1.543, -6.216, -4.726], [0.001, -3.557, -4.724], [-0.001, -8.876, -4.725], [-1.534, -6.217, -4.729], [-3.075, -3.556, -4.722], [-4.616, -0.887, -4.722], [-1.543, -0.89, -4.717], [-3.076, -8.879, -2.836], [1.538, -6.215, -2.836], [0.0, -3.552, -2.836], [0.0, -8.879, -2.836], [-1.538, -6.215, -2.836], [-3.076, -3.552, -2.836], [-4.614, -0.888, -2.836], [-1.538, -0.888, -2.836], [-1.538, -7.991, -2.205], [-3.076, -5.327, -2.205], [-4.614, -2.664, -2.205], [1.538, -7.991, -2.205], [0.0, -5.327, -2.205], [-1.538, -2.664, -2.205], [-3.076, 0.0, -2.205], [0.0, 0.0, -2.205], [-1.538, -7.991, -0.312], [-3.076, -5.327, -0.312], [-4.614, -2.664, -0.312], [1.538, -7.991, -0.312], [0.0, -5.327, -0.312], [-1.538, -2.664, -0.312], [-3.076, 0.0, -0.312], [0.0, 0.0, -0.312], [-3.076, -8.879, 0.312], [1.538, -6.215, 0.312], [0.0, -3.552, 0.312], [0.0, -8.879, 0.312], [-1.538, -6.215, 0.312], [-3.076, -3.552, 0.312], [-4.614, -0.888, 0.312], [-1.538, -0.888, 0.312], [-3.076, -8.879, 2.199], [1.538, -6.215, 2.199], [0.0, -3.552, 2.199], [0.0, -8.879, 2.199], [-1.538, -6.215, 2.199], [-3.076, -3.552, 2.199], [-4.614, -0.888, 2.199], [-1.538, -0.888, 2.199], [1.538, -9.767, 2.83], [0.0, -7.103, 2.83], [-1.538, -4.44, 2.83], [-1.538, -9.767, 2.83], [-3.076, -7.103, 2.83], [-4.614, -4.44, 2.83], [0.0, -1.776, 2.83], [-3.076, -1.776, 2.83], [1.538, -9.769, 4.725], [0.002, -7.103, 4.722], [-1.537, -4.434, 4.735], [-1.539, -9.769, 4.723], [-3.074, -7.101, 4.727], [-4.613, -4.433, 4.734], [-0.0, -1.775, 4.738], [-3.076, -1.772, 4.735], [-3.075, -8.882, 5.336], [1.537, -6.213, 5.339], [0.0, -3.548, 5.361], [-0.002, -8.883, 5.334], [-1.532, -6.214, 5.34], [-3.076, -3.543, 5.357], [-4.615, -0.885, 5.356], [-1.538, -0.886, 5.357], [-0.004, -8.888, 7.221], [-3.076, -8.886, 7.222], [1.538, -6.216, 7.23], [-1.524, -6.218, 7.233], [-3.076, -3.54, 7.264], [-4.618, -0.882, 7.262], [-1.536, -0.883, 7.264], [-0.0, -3.546, 7.273], [-3.069, -5.335, 7.833], [1.536, -8.002, 7.826], [-1.541, -8.002, 7.833], [-3.078, 0.003, 7.876], [0.01, -5.327, 7.878], [-4.619, -2.65, 7.897], [-1.535, -2.652, 7.898], [-0.002, 0.01, 7.891], [-3.061, -5.343, 9.72], [1.525, -8.014, 9.707], [-1.559, -8.012, 9.712], [-3.08, 0.007, 9.772], [0.023, -5.33, 9.815], [3.067, -10.644, 9.796], [-4.622, -2.651, 9.832], [-1.538, -2.657, 9.838], [-3.08, -3.575, 10.336], [-1.53, -6.253, 10.327], [1.575, -6.272, 10.377], [0.009, -8.854, 10.386], [-0.002, -3.558, 10.476], [-3.111, -8.831, 10.452], [-4.617, -0.858, 10.46], [-1.548, -0.864, 10.467], [-1.419, -7.914, 12.055], [-0.014, -10.579, 12.091], [-3.085, -10.525, 12.147], [1.933, -7.254, 12.458], [-3.29, -4.608, 12.77], [-0.09, -2.548, 13.099], [-0.203, -5.815, 13.292], [-3.166, -1.745, 14.304], [-0.09, -8.938, 14.334], [-1.651, -4.156, 14.925], [-4.766, -4.095, 15.002], [-3.173, -10.149, 14.933], [-3.151, -6.812, 15.105], [-0.099, -6.024, 16.618], [-0.143, -2.307, 16.565], [-1.622, -8.546, 16.772], [1.413, -8.512, 16.799], [-3.192, -3.876, 17.332], [-3.194, -0.352, 17.153], [2.955, -10.236, 18.671], [-3.232, -6.773, 18.614], [-1.638, -2.105, 18.978], [-4.734, -2.097, 18.971], [-0.124, -8.154, 19.256], [-0.14, -4.538, 19.364]]}, "structure_relaxed_in_r2scan": {"lattice_angstrom": [[-6.152, 0.0, 0.0], [3.076, -10.655, 0.0], [-0.004, -2.955, 38.2]], "species": ["Pb", "Pb", "Rh", "Rh", "Pb", "Pb", "Pb", "Pb", "Pb", "Pb", "Rh", "Rh", "Rh", "Rh", "Si", "Si", "Si", "Si", "Si", "Si", "Si", "Si", "C", "C", "C", "C", "C", "C", "C", "C", "Si", "Si", "Si", "Si", "Si", "Si", "Si", "Si", "C", "C", "C", "C", "C", "C", "C", "C", "Si", "Si", "Si", "Si", "Si", "Si", "Si", "Si", "C", "C", "C", "C", "C", "C", "C", "C", "Si", "Si", "Si", "Si", "Si", "Si", "Si", "Si", "C", "C", "C", "C", "C", "C", "C", "C", "Si", "Si", "Si", "Si", "Si", "Si", "Si", "Si", "C", "C", "C", "C", "C", "C", "C", "C", "Si", "Si", "Si", "Si", "Si", "Si", "Si", "Si", "C", "C", "C", "C", "C", "C", "C", "C", "Si", "Si", "Si", "Si", "Si", "Si", "Si", "Si", "C", "C", "C", "C", "C", "C", "C", "C", "Si", "Si", "Si", "Si", "Si", "Si", "Si", "Si", "C", "C", "C", "C", "C", "C", "C", "C", "Si", "Si", "Si", "Si", "Si", "Si", "Si", "Si", "C", "C", "C", "C", "C", "C", "C", "C", "Si", "Si", "Si", "Si", "Si", "Si", "Si", "Si", "Rh", "Rh", "Rh", "Rh", "Pb", "Pb", "Pb", "Pb", "Pb", "Rh", "Rh", "Pb", "Pb", "Pb", "Pb", "Rh", "Rh", "Pb", "Pb", "Pb", "Pb", "Rh", "Rh", "Pb", "Pb"], "cartesian_positions_angstrom": [[-0.119, -8.089, -17.756], [-3.17, -0.889, -17.34], [-1.691, -3.486, -17.344], [-4.763, -3.458, -17.247], [-3.131, -9.339, -16.824], [-3.256, -5.849, -16.591], [-0.22, -5.108, -15.637], [-0.143, -1.706, -15.646], [0.142, -9.239, -14.86], [-3.449, -3.11, -14.459], [-3.303, -8.918, -13.666], [-4.35, -5.808, -13.702], [-1.753, -0.883, -13.555], [-0.86, -6.808, -13.522], [1.341, -7.743, -12.413], [-2.565, -5.298, -12.375], [0.039, -5.051, -12.279], [-6.082, -0.107, -12.257], [-1.348, -2.827, -12.228], [-4.979, -2.38, -12.238], [-1.488, -8.512, -12.202], [-3.363, 0.011, -12.158], [1.481, -7.962, -10.482], [-2.992, -5.322, -10.471], [0.039, -5.284, -10.396], [-1.522, -2.666, -10.355], [-4.627, -2.645, -10.378], [-1.568, -8.043, -10.369], [-0.033, -0.004, -10.361], [-3.102, -0.023, -10.304], [1.579, -6.19, -9.842], [-3.066, -3.556, -9.806], [-1.5, -6.232, -9.806], [-3.131, -8.876, -9.793], [-0.016, -8.884, -9.754], [-1.554, -0.902, -9.747], [0.007, -3.541, -9.715], [-4.646, -0.886, -9.702], [1.557, -6.209, -7.921], [-3.08, -3.557, -7.897], [-1.524, -6.222, -7.902], [-3.103, -8.877, -7.89], [0.002, -8.876, -7.869], [-1.545, -0.896, -7.857], [0.001, -3.552, -7.845], [-4.63, -0.89, -7.835], [-3.071, -7.103, -7.266], [0.015, -7.098, -7.263], [-1.542, -4.448, -7.253], [-4.607, -4.446, -7.251], [-1.551, -9.758, -7.247], [-3.082, -1.785, -7.238], [1.529, -9.772, -7.237], [-0.012, -1.779, -7.216], [1.535, -9.771, -5.344], [0.006, -7.101, -5.36], [-1.542, -4.446, -5.354], [-1.542, -9.765, -5.35], [-3.074, -7.105, -5.361], [-4.612, -4.446, -5.352], [-0.005, -1.78, -5.332], [-3.079, -1.783, -5.344], [-3.079, -8.878, -4.727], [1.542, -6.217, -4.729], [-0.001, -3.558, -4.726], [-0.001, -8.876, -4.729], [-1.536, -6.218, -4.731], [-3.077, -3.556, -4.725], [-4.617, -0.888, -4.724], [-1.542, -0.891, -4.72], [-3.076, -8.879, -2.836], [1.538, -6.215, -2.836], [0.0, -3.552, -2.836], [0.0, -8.879, -2.836], [-1.538, -6.215, -2.836], [-3.076, -3.552, -2.836], [-4.614, -0.888, -2.836], [-1.538, -0.888, -2.836], [-1.538, -7.991, -2.205], [-3.076, -5.327, -2.205], [-4.614, -2.664, -2.205], [1.538, -7.991, -2.205], [0.0, -5.327, -2.205], [-1.538, -2.664, -2.205], [-3.076, 0.0, -2.205], [0.0, 0.0, -2.205], [-1.538, -7.991, -0.312], [-3.076, -5.327, -0.312], [-4.614, -2.664, -0.312], [1.538, -7.991, -0.312], [0.0, -5.327, -0.312], [-1.538, -2.664, -0.312], [-3.076, 0.0, -0.312], [0.0, 0.0, -0.312], [-3.076, -8.879, 0.312], [1.538, -6.215, 0.312], [0.0, -3.552, 0.312], [0.0, -8.879, 0.312], [-1.538, -6.215, 0.312], [-3.076, -3.552, 0.312], [-4.614, -0.888, 0.312], [-1.538, -0.888, 0.312], [-3.076, -8.879, 2.199], [1.538, -6.215, 2.199], [0.0, -3.552, 2.199], [0.0, -8.879, 2.199], [-1.538, -6.215, 2.199], [-3.076, -3.552, 2.199], [-4.614, -0.888, 2.199], [-1.538, -0.888, 2.199], [1.538, -9.767, 2.83], [0.0, -7.103, 2.83], [-1.538, -4.44, 2.83], [-1.538, -9.767, 2.83], [-3.076, -7.103, 2.83], [-4.614, -4.44, 2.83], [0.0, -1.776, 2.83], [-3.076, -1.776, 2.83], [1.538, -9.772, 4.726], [0.002, -7.109, 4.721], [-1.538, -4.439, 4.733], [-1.538, -9.774, 4.723], [-3.074, -7.107, 4.726], [-4.614, -4.437, 4.731], [0.0, -1.777, 4.736], [-3.076, -1.775, 4.734], [-3.073, -8.886, 5.343], [1.537, -6.215, 5.34], [0.0, -3.55, 5.362], [-0.002, -8.886, 5.34], [-1.532, -6.217, 5.342], [-3.076, -3.546, 5.359], [-4.614, -0.888, 5.361], [-1.537, -0.888, 5.361], [-0.003, -8.889, 7.229], [-3.072, -8.889, 7.231], [1.537, -6.218, 7.224], [-1.526, -6.219, 7.231], [-3.076, -3.545, 7.257], [-4.616, -0.885, 7.263], [-1.535, -0.886, 7.263], [0.0, -3.55, 7.266], [-3.071, -5.336, 7.838], [1.539, -8.0, 7.832], [-1.539, -7.999, 7.846], [-3.075, -0.001, 7.884], [0.01, -5.329, 7.88], [-4.618, -2.655, 7.902], [-1.536, -2.657, 7.903], [-0.0, 0.004, 7.899], [-3.067, -5.343, 9.716], [1.527, -8.012, 9.704], [-1.554, -8.008, 9.725], [-3.076, 0.003, 9.77], [0.024, -5.34, 9.802], [3.072, -10.65, 9.789], [-4.622, -2.652, 9.827], [-1.536, -2.661, 9.83], [-3.082, -3.578, 10.344], [-1.534, -6.243, 10.339], [1.575, -6.274, 10.387], [0.012, -8.852, 10.386], [0.001, -3.569, 10.468], [-3.114, -8.838, 10.456], [-4.611, -0.865, 10.464], [-1.546, -0.872, 10.469], [-1.449, -7.855, 12.048], [-0.006, -10.57, 12.062], [-3.085, -10.588, 12.098], [1.858, -7.302, 12.442], [-3.268, -4.604, 12.79], [-0.107, -2.589, 13.069], [-0.205, -5.772, 13.312], [-3.194, -1.718, 14.262], [-0.169, -8.917, 14.366], [-1.64, -4.1, 14.941], [-4.744, -4.065, 14.998], [-3.216, -10.199, 14.941], [-3.122, -6.841, 15.054], [-0.096, -6.011, 16.609], [-0.133, -2.29, 16.519], [-1.653, -8.578, 16.8], [1.403, -8.478, 16.723], [-3.167, -3.865, 17.302], [-3.165, -0.351, 17.09], [2.937, -10.229, 18.616], [-3.241, -6.755, 18.55], [-1.634, -2.108, 18.902], [-4.726, -2.103, 18.842], [-0.128, -8.138, 19.196], [-0.127, -4.481, 19.333]]}}], "notes_on_the_results": {"notes": ["the search could add or remove atoms at the chemical potentials given, as if from a reservoir, and the interface energy includes what that gained; had the two crystals been their only source, with pure elements left over, the same cells would give 1.61 J/m², or less if those elements reacted in turn"]}, "run_times": ["structure search with the learned potential PET-MAD, 4 runs (147 to 191 atoms): 500 to 1,057 s each on 16 vCPUs (AMD EPYC, Intel Xeon).", "r²SCAN relaxation in our DFT code, 4 runs (147 to 191 atoms): 186 to 279 s each on 16 vCPUs (AMD EPYC).", "r²SCAN single point in our DFT code (147 atoms): 1,054 s on 16 vCPUs (Intel Xeon).", "r²SCAN single point in our DFT code, 3 runs (149 to 191 atoms): 190 to 349 s each on 16 vCPUs (AMD EPYC)."]}